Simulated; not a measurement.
{"formula": "Ba2CrNpO6", "space_group": "Fm-3m", "property": "magnetic ground state among collinear orders", "method": {"name": "r²SCAN+U (U = 1 eV on Cr and 1 eV on Np)", "program": "dft", "known_error": "On oxides and halides with a U in our tests, it told rightly whether a magnet has a net moment or is an antiferromagnet in 158 of 184, missed measured ordered moments by 0.3 μB on average, and gave an order to 10 of 11 that really have none."}, "notes": ["The moments are spins alone, and a site's is that within a sphere whose radius is about 0.4 of its atom's shortest bond.", "The values with spin–orbit coupling rest on a further run, with no atom moved and the spins started along c. All the others leave it out. A small change in an actinide's spin doesn't show that the coupling matters little.", "The moments on neptunium are the spins alone, without the orbital moment, which opposes the spin and is usually as large or larger. The real moments on neptunium, and their order, may be quite different, or they may vanish.", "In our tests on oxides, the gap in r²SCAN with a U missed measured ones by 0.5 eV on average, and was about as often too wide as too narrow.", "With spin–orbit coupling a gap in r²SCAN+U is usually too narrow, so it needn't be nearer the real one than the gap without."], "caution": "Some of these results are doubtful; see the notes after them.", "structure": {"cell": {"a": 8.305}, "sites": [["Ba", "8c", 0.25, 0.25, 0.25], ["Cr", "4a", 0, 0, 0], ["Np", "4b", 0.5, 0.5, 0.5], ["O", "24e", 0.2427, 0, 0]], "relaxed_in": "r²SCAN+U (U = 1 eV on Cr and 1 eV on Np)", "starting_structure": "a calculated one from the Alexandria database"}, "values": {"magnetic_order": "ferrimagnetic", "kind_of_order_is_decided_in_this_method": true, "net_moment_μB_per_formula_unit": 1.0, "magnetisation_T": 0.081, "site_moments_μB": {"Cr": 2.45, "Np": -1.78}, "with_spin_orbit": {"sizes_of_spin_moments_μB": {"Cr": 2.45, "Np": 1.65}, "net_spin_moment_μB_per_formula_unit": 1.12}, "without_it_on_the_same_k_points": {"sizes_of_spin_moments_μB": {"Cr": 2.45, "Np": 1.78}, "net_spin_moment_μB_per_formula_unit": 1.0}, "list_of_orders": [{"order": "the ground state's order (spins opposed in all of the Cr–Np pairs at 4.15 Å and none of the Cr–Cr pairs at 5.86 Å)", "energy_meV_per_magnetic_atom": -16.7}, {"order": "spins opposed in 2/3 of the Cr–Np pairs at 4.15 Å and 2/3 of the Cr–Cr pairs at 5.86 Å", "energy_meV_per_magnetic_atom": -14.3}, {"order": "spins opposed in half of the Cr–Np pairs at 4.15 Å and 2/3 of the Cr–Cr pairs at 5.86 Å", "energy_meV_per_magnetic_atom": -11.5}, {"order": "parallel spins", "energy_meV_per_magnetic_atom": 0}]}, "ground_state": {"method": "r²SCAN+U", "program": "dft", "energy_above_hull_meV_per_atom": 0}, "notes_on_the_results": {"notes": ["By their coarse meshes of k-points, the list's energies can be several meV off.", "Spins are opposed in all of the Cr–Np pairs at 4.15 Å and in none of the Cr–Cr pairs at 5.87 Å. The pairs that O bridges at over 140° are Cr–O–Np at 4.15 Å (180°), all opposed.", "This is the lowest state found from seven collinear starts. The list's distances and energies, per Cr or Np atom, are from rougher runs with fewer k-points, on the structure relaxed from parallel spins. With the two compared states relaxed and with the full k-points, this state lies 17.2 meV per Cr or Np atom below parallel spins. The list leaves out further states, from −10.4 up.", "An order of the f orbitals strains the crystal by up to 0.4%, which is averaged out in the structure that is given.", "The electrons with a U may settle in several states, and this is the lowest that a search found in this cell. The orbitals with a U have less symmetry than the starting structure, and the atoms were free to follow. A run that starts from free atoms' orbitals, with high parallel spins, ends instead in a metal. That lies 15 meV per atom above the lowest state that a search of the orbitals finds, with both on a starting guess that a learned potential had relaxed and DFT hadn't."]}}